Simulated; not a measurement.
{"step": "Nb(CH3)3Cl2* → Nb(CH2)(CH3)2Cl2* + H*", "covered_by": "N(CH3)2*, 5 in the cell, or 3.3 a nm²", "face": "NbSi₂(10-12)", "about": "Part of a network of reactions for the thermal atomic layer deposition of NbSi2 on itself. The slab was cut from the crystal at rev-vdW-DF2's lattice (a = 4.810, c = 6.607 Å), and is 7.6 Å thick, with its lowest 52% of atoms held and Si outermost. In rev-vdW-DF2 it had the lowest surface energy, by only 1 to 3%, of 24 endings of 6 low-index faces that aren't polar, each in its smallest cell, at chemical potentials midway between those of the film's equilibria with its two neighbouring solids. In rev-vdW-DF2's tests of this slab with Cl, CO and an adatom, a finer k-mesh than the energies' moved an energy of adsorption by up to 0.006 eV (0.5%), a wider cell (where the site was the same) by 0.01 eV (1.0%), and more held layers by 0.03 eV (2.5%), where the percentages are of those energies' mean size.", "method": "Plane-wave PAW DFT in our DFT code. rev-vdW-DF2 made the structures and vibrations, from starts that learned potentials proposed, and r²SCAN+rVV10, optB88-vdW and RPBE are single points on those structures. optB88-vdW is close kin to rev-vdW-DF2, so their agreement shows little. RPBE has no dispersion, so it binds large fragments too weakly, to the slab and to each other. A star marks what is adsorbed. Energies are electronic, with no zero-point energy unless they say so. PET-MAD ran with D3 dispersion. The slab is Nb27Si60, with its lowest 45 atoms held, in a cell of 1.53 nm² by 25 Å, with a dipole correction. Its k-mesh is 2×2 shifted for structures and 3×3 shifted for energies, which are extrapolated from a Gaussian smearing of 0.2 eV. Each energy had a search for lower electronic states. rev-vdW-DF2's also tested for a magnet, and the other methods have spin only where it found one. In a bond or a structure the slab's atoms are marked (s) and the layer's (l), and z is from the slab's highest atom under the layer alone. Atoms count as bonded within 1.22 times the sum of their covalent radii plus 0.1 Å, and hollows of different stacking aren't told apart. Wavenumbers are with the slab held still, so by the reduced mass the stretch of a bond to one of its atoms is too low, by up to about half where that atom is much the lighter. The layer is held still too, so the stretch of a heavy atom's bond to one of its light atoms can be several times too low. The layer's copies are spectators, and whatever the equation names is added to them. Every structure has that same count, which stay whole on the slab but are arranged anew, and its energy is taken against the layer alone, as its own search arranged it, which needn't be the lowest way. What is added can squeeze the spectators into the rest of a small cell, which can cost more than on a wide face at this coverage. Only a metal atom that is added, bare or in a complex, may bond to spectators, and not if one of its ligands is their like. Any other bond to one counts as another species, and so as another step. Whether such a layer would form, or last at a process's temperature, isn't tested here. Each reactant and product is at its lowest found, in a cell of its own with the whole layer. But Nb(CH3)3Cl2* was sought by landing the free molecule, so a lower form may lie behind a barrier. A path may pass through such a form, and the values still count from the given one.", "the_layer_alone_in_rev-vdW-DF2": {"copies_by_their_bonds": {"N to 1 Nb and 1 Si": 3, "N to 1 Si": 2}}, "search": "The learned potential PET-MAD began 18 scans and 40 guesses with the bonds half made, tried tops in 64 further arrangements of the spectators, and refined the lowest. DFT tried 2 of its lowest paths, and a lower one may exist. Moves between sites, of the spectators too, are taken to be faster than the step.", "known_errors": ["Against 15 barriers of small molecules on Ru, Rh, Ir and NiAl, derived from measurements (three are those of functionals that match molecular beams, one of them RPBE), the mean absolute error was 0.41 eV (46% of the mean size) in rev-vdW-DF2, 0.50 (55%) in r²SCAN+rVV10, 0.35 (39%) in optB88-vdW and 0.16 (18%) in RPBE. On average rev-vdW-DF2 put the 7 from the gas 0.56 eV (77%) too low, the 5 splittings on the surface 0.29 eV (31%) too low and the 3 recombinations 0.28 eV (22%) too high. In rev-vdW-DF2, 29 differences between them of over 0.2 eV (0.87 on average) were 58% off, and 86% had the right sign. So rev-vdW-DF2 missed our pass mark (0.2 eV and 25%, with differences under 50% off and 85% right in sign). RPBE met it. Trends between faces are barely tested. No measured case had a halogen, a precursor or a large ligand, or was on Mo or a silicide.", "In all 26 whole reactions that were checked against tabulated enthalpies (of metal halides, carbonyls and RuO₄), all four methods put the way from the gaseous precursor to the film too far uphill, by a mean 1.6 to 1.9 eV a molecule (47% to 57% of the mean size). Their spread doesn't show this error, and how it's shared among the steps is unknown.", "That check is of clean faces. Among spectators only two values were checked, water's binding among O on Ru and CO's barrier to burning among O on Rh (with 0.44 of a layer, against the measured 0.5), and the mean absolute error was 0.18 eV (20% of the mean size) in rev-vdW-DF2, 0.33 (37%) in r²SCAN+rVV10, 0.18 (21%) in optB88-vdW and 0.27 (30%) in RPBE. These are too few for a pass.", "A lower arrangement may exist. A fragment that is no step's reactant has seldom had such a start.", "Of 161 random states and tops on covered faces, a search twice as long from another seed found one lower by over 0.1 eV for 29 (18%), by 1.12 eV at most, and only a higher one for 25. It found one for 1 of the 2 that had none.", "In 14 random cases with no spin in the narrower cells, VASP's r²SCAN+rVV10 gave the saddles' heights over their two ends within 0.008 eV of this program's on average (1.0% of their mean size), and 0.04 eV at worst."], "outcome": "The top is a saddle that was converged on DFT's forces, with a negative curvature along its mode. DFT relaxations from its two sides gave the structures before and after it. Those could stop at 0.05 eV/Å, so either may be a shelf and no true minimum.", "top_above_the_reactants_eV": {"covered": {"rev-vdW-DF2": 0.47, "r²SCAN+rVV10": 0.51, "optB88-vdW": 0.49, "RPBE": 0.5, "range": "0.04 eV, 8% of their mean size (0.04 eV without RPBE)"}, "clean": {"rev-vdW-DF2": 0.49, "r²SCAN+rVV10": 0.53, "optB88-vdW": 0.5, "RPBE": 0.51}}, "top_above_the_free_molecule_eV": {"covered": {"rev-vdW-DF2": -0.4, "r²SCAN+rVV10": -0.43, "optB88-vdW": -0.28, "RPBE": 2.51, "range": "2.94 eV, 325% of their mean size (0.15 eV without RPBE)", "signs": "differ, but only by RPBE's"}, "clean": {"rev-vdW-DF2": -1.23, "r²SCAN+rVV10": -1.15, "optB88-vdW": -1.07, "RPBE": 0.92}}, "rise_of_the_top_from_the_clean_face_eV": {"rev-vdW-DF2": 0.83, "r²SCAN+rVV10": 0.72, "optB88-vdW": 0.79, "RPBE": 1.58, "range": "0.86 eV, 88% of their mean size (0.11 eV without RPBE)", "signs": "agree"}, "entrance": {"about": "A rough estimate of what it costs to get through the layer. PET-MAD pressed the molecule through the layer onto the slab and lifted it off in several ways, and DFT relaxed only the highest point of the lowest one or two, with the height of its centre held and springs that keep its bonds from stretching far, which can raise it. A point whose layer then moved by over 0.8 Å is passed over, so the easiest way in may be lower. It lay 2.3 Å from the slab. That is no saddle, it includes any rearranging of the layer, and the factor has no entropy. In rev-vdW-DF2 it takes 0.9 eV/Å to hold it there, so it's on a steep slope, and the top lies elsewhere. The layer moved by up to 0.3 Å in that relaxation, so a point further in may lie higher.", "above_the_free_molecule_eV": {"rev-vdW-DF2": 0.91, "r²SCAN+rVV10": 0.85, "optB88-vdW": 0.78, "RPBE": 3.27, "range": "2.49 eV, 171% of their mean size (0.13 eV without RPBE)", "signs": "agree"}, "°C": [200, 300, 400], "log10_Boltzmann_factor": {"rev-vdW-DF2": [-9.7, -8.0, -6.8], "r²SCAN+rVV10": [-9.1, -7.5, -6.4], "optB88-vdW": [-8.3, -6.9, -5.8], "RPBE": [-34.9, -28.8, -24.5], "range": [26.6, 21.9, 18.7], "range_without_RPBE": [1.4, 1.1, 1.0]}}, "rates": {"about": "By transition-state theory, at kT/h over the highest in free energy of the top and the two sides, with no tunnelling, diffusion or count of equivalent paths. Where two fragments meet, a constant is per site, and is to be multiplied by both coverages. The adsorbate's atoms vibrate harmonically on a rigid slab, with imaginary modes and those under 50 cm⁻¹ raised to that, which understates the entropy of what is loosely bound. They leave out the layer's own vibrations and the entropy of its arrangements. The products apart have no energy here, so no rise to them is counted.", "°C": [200, 300, 400], "forward": {"rev-vdW-DF2_zero_point_change_to_the_top_eV": -0.14, "rev-vdW-DF2_prefactor_over_the_top_at_300_°C_per_s": "7.8e+12", "log10_rate_constant_per_s": {"rev-vdW-DF2": [9.3, 10.0, 10.5], "r²SCAN+rVV10": [8.9, 9.7, 10.2], "optB88-vdW": [9.1, 9.8, 10.3], "RPBE": [9.0, 9.7, 10.2], "range": [0.4, 0.3, 0.3], "range_without_RPBE": [0.4, 0.3, 0.3]}}, "from_the_gas": {"about": "Of an ideal gas that is trapped at every collision, and then either leaves or takes this step, on 15 sites a nm². It assumes a free way to where the path begins, which may be a ready hole in the layer, so the real chance may be orders of magnitude lower, as by the entrance's factor.", "collisions_per_site_and_s_at_10_Pa": [5600.0, 5100.0, 4700.0], "log10_chance_per_collision_if_the_way_in_is_free": {"rev-vdW-DF2": [-4.1, -4.9, -5.4], "r²SCAN+rVV10": [-3.7, -4.5, -5.1], "optB88-vdW": [-5.4, -5.9, -6.3], "RPBE": [-35.0, -30.4, -27.1], "range": [31.3, 25.9, 22.0], "range_without_RPBE": [1.7, 1.4, 1.2]}}}, "in_rev-vdW-DF2": {"apart": {"Nb(CH3)3Cl2*": "Nb to 3 Nb and 3 Si; C to 1 Si; C to 1 Nb; H to 1 Nb; Cl to 1 Nb (×2)"}, "along_the_path": {"before": {"eV_against_the_top_on_the_structures_mesh": -0.48, "parting_C10–H13_Å": 1.15, "bonded": "Nb to 3 Nb and 3 Si; C to 1 Si; C to 1 Nb; H to 1 Nb; Cl to 1 Nb (×2)"}, "top": {"eV_against_the_top_on_the_structures_mesh": 0.0, "parting_C10–H13_Å": 1.71, "bonded": "Nb to 3 Nb and 3 Si; C to 1 Si; C to 1 Nb; H to 1 Nb and 1 Si; Cl to 1 Nb (×2)"}, "after": {"eV_against_the_top_on_the_structures_mesh": -0.08, "parting_C10–H13_Å": 2.16, "bonded": "Nb to 3 Nb and 3 Si; C to 1 Si; C to 1 Nb; H to 1 Nb and 1 Si; Cl to 1 Nb (×2)"}}, "at_the_top": {"bonds_to_the_slab_Å": {"Nb1–Si(s)": [2.53, 2.54, 3.19], "Nb1–Nb(s)": [3.27, 3.29, 3.43], "C6–Si(s)": [1.97], "C10–Nb(s)": [2.44], "H13–Si(s)": [1.8], "H13–Nb(s)": [1.94], "Cl14–Nb(s)": [2.64], "Cl15–Nb(s)": [2.55]}, "own_bonds_Å": {"Nb1–C2": 2.27, "Nb1–C6": 2.65, "Nb1–H9": 2.28, "Nb1–C10": 2.18, "Nb1–Cl14": 2.56, "Nb1–Cl15": 2.47}, "bader_charge_e": -1.63, "bader_charges_e": {"Nb1": 1.52, "C2": -0.35, "C6": -0.68, "C10": -0.6, "Cl14": -0.63, "Cl15": -0.6}, "work_function_eV": {"the_layer_alone": 3.5, "with_it": 3.72}, "wavenumbers_cm-1": "783i 102 120 122 129 150 177 191 201 209 233 249 252 284 294 306 353 400 441 457 519 556 619 627 694 708 728 851 932 1146 1221 1330 1354 1359 1388 1398 1401 2857 2910 2947 2957 2981 3007 3018 3030", "to_the_nearest_spectators_Å": ["H8–H(l) 2.15", "Cl15–H(l) 2.56", "Cl14–C(l) 3.17"], "structure_Å": "Nb1 0.00 0.00 1.03; C2 -0.08 -0.11 3.30; H3 -1.05 0.11 3.76; H4 0.16 -1.17 3.53; H5 0.69 0.52 3.78; C6 -2.06 1.64 1.34; H7 -1.97 2.73 1.47; H8 -3.11 1.32 1.39; H9 -1.55 1.18 2.21; C10 0.89 1.98 1.22; H11 1.82 2.00 1.81; H12 0.17 2.67 1.71; H13 1.28 3.38 0.32; Cl14 -2.15 -1.34 1.37; Cl15 2.30 -0.68 1.65; Si(s) 0.29 -0.29 -2.13; Nb(s) -2.11 -1.40 -1.28; Nb(s) 1.07 2.18 -1.20; Nb(s) 2.55 -0.76 -0.89; Si(s) -1.49 1.36 -0.52; Si(s) 0.25 -2.12 -0.34; Si(s) 1.93 4.71 -0.72; H(l) -4.44 0.16 2.63; H(l) 3.99 0.99 2.62; C(l) -4.07 -3.83 1.76"}}, "notes": ["In RPBE the reactant lies above the free molecule at this structure, so barriers and rates from that state mean little there."], "run_times": ["a search for a fragment's layers with the learned potential PET-MAD (195 atoms): 8,173 s on 16 vCPUs (AMD EPYC).", "anneals by molecular dynamics, and relaxations with a learned potential, and not DFT (132 atoms): 112 s on one shared H100.", "relaxations with a learned potential, and not DFT (132 atoms): 1 s on one shared H100.", "rev-vdW-DF2 relaxation of a slab in our DFT code, 5 runs (132 atoms): 189 to 407 s each on 16 vCPUs (AMD EPYC, Intel Xeon).", "rev-vdW-DF2 single point on a slab in our DFT code, with a search for lower electronic states, 3 runs (132 to 147 atoms): 56 to 413 s each on 16 vCPUs (AMD EPYC, Intel Xeon).", "a search for a fragment's poses with the learned potential PET-MAD (102 atoms): 1,352 s on 16 vCPUs (AMD EPYC).", "a search for a step's saddles with the learned potential PET-MAD, 2 runs (102 to 147 atoms): 705 to 1,307 s each on 16 vCPUs (AMD EPYC, Intel Xeon).", "a search for a fragment's poses among spectators with the learned potential PET-MAD (147 atoms): 3,150 s on 16 vCPUs (Intel Xeon).", "rev-vdW-DF2 search for a saddle and its ends in our DFT code, with the learned potential PET-MAD choosing the steps (147 atoms): 1,254 s on 16 vCPUs (Intel Xeon).", "r²SCAN+rVV10 single point on a slab in our DFT code, with a search for lower electronic states, 2 runs (132 to 147 atoms): 257 to 589 s each on 16 vCPUs (AMD EPYC, Intel Xeon).", "optB88-vdW single point on a slab in our DFT code, with a search for lower electronic states, 2 runs (132 to 147 atoms): 125 to 257 s each on 16 vCPUs (AMD EPYC, Intel Xeon).", "RPBE single point on a slab in our DFT code, with a search for lower electronic states, 2 runs (132 to 147 atoms): 64 to 165 s each on 16 vCPUs (AMD EPYC, Intel Xeon).", "rev-vdW-DF2 force constants of an adsorbate by finite differences in our DFT code, 3 runs (147 atoms): 435 to 1,272 s each on 16 vCPUs (AMD EPYC, Intel Xeon)."]}